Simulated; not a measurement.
{"material": "amorphous Zr₀.₉Ta₀.₁O₂.₀₅ on AlGaAs₂", "family": "amorphous insulators on silicon, germanium and other cubic channels", "design": {"channel": "AlGaAs2", "host": "Zr", "guest": "Ta", "share": 0.1, "nitrogen": 0}, "what": "one periodic stack of amorphous Zr₀.₉Ta₀.₁O₂.₀₅ and AlGaAs₂(001), with two interfaces", "formula": "Al24Ga24Ta4Zr37As40O96", "method": "A stack is periodic, with two abrupt interfaces on AlGaAs₂(001), and has no native oxide, interlayer, hydrogen or fixed charge. Both of the channel's faces end in Al and Ga. The insulator has just enough extra anions to take the electrons of the faces' cut bonds. The channel is an unstrained, ordered cell of eight atoms, and not a random alloy. The insulator was melted and quenched between the faces by the learned potential PET-MAD, with every mass set to 25 u, under restraints that keep the channel whole, its back bonds free of anions, the anions apart and the film unpolarised. Then r²SCAN relaxed it for up to about eight steps at one k-point, with the channel's inner planes held, and lined up the two sides by the potentials at their atoms. The insulator's edges are medians over 6 cells of the glass alone, which PET-MAD quenched and r²SCAN relaxed. They are from PBE0 with 1/ε∞ of exact exchange, in one snapshot of PET-MAD's zero-point and 300 K vibrations. The channel's edges are HSE06's at r²SCAN's lattice, with the valence edge raised as spin–orbit coupling raises r²SCAN's. The code is our DFT code, but for the channel's lattice and spin–orbit shift and the glass's ε∞, which are VASP's.", "check_against_measurements": {"summary": "This method failed its check, against internal photoemission from one group on 12 channels and photoemission from seven groups on silicon. Between channels, a change in the insulator's conduction edge over the channel's valence edge was 0.68 eV off (root mean square), where 0.5 was allowed and predicting no change gives 0.70. A change of insulator was 0.69 eV off for electrons, against 0.64, and 0.87 for holes, against 0.92. Without silica, both were about twice as far off as predicting no change. Against internal photoemission, the conduction edges of insulators other than silica lay 0.5 eV too low on silicon, on average, and 0.5 eV too high on germanium. Barriers for holes were 0.7 eV too high on average, and Al₂O₃'s and HfO₂'s on silicon 0.9 to 2.3 eV too high. Nine of the alloy channels weren't compared, SiGe among them. The channel's gap, which the barrier for electrons subtracts, is unchecked, as are the density, the permittivity and the bonds.", "properties": {}}, "caveats": ["The potential feels no long-range field, and it sets where the ions near the interface end up, and so the interface's dipole. Melting eight pairs again in r²SCAN moved their mean barriers by up to 0.7 eV, and the standard errors leave that out.", "A stack has a gap if r²SCAN gives it over 0.3 eV at its one k-point. The others are averaged in, and the mean is unsound if they are the majority.", "By our own rule, a cell is partly crystallised if its cations' strongest Bragg peak is over half a perfect crystal's. Glassy ones have 0.15 to 0.4 of it, and some lie between.", "The hybrid's gaps of these glasses can miss those of real films by about 2 eV either way. Silica's is 9.9 eV against a measured 8.9 (Afanas'ev and Stesmans, 2000)."], "this_stack": {"electron_barrier_ev": 1.216, "hole_barrier_ev": 2.49, "r2scan_gap_at_one_k_point_ev": 1.916}, "mean_of_all_stacks": {"electron_barrier_ev": 0.723, "hole_barrier_ev": 2.984, "percent_with_a_gap": 100.0}, "partly_crystallised": false, "strongest_bragg_peak_of_the_cations": 0.321, "mean_atom_of_the_channel_faces": {"bonds_to_insulator_anions": 1.875, "bonds_to_insulator_cations": 0.0, "bonds_along_the_face": 0.0, "share_with_under_four_bonds": 0.188}, "largest_force_left_ev_angstrom": 0.118, "quench_ps": 13.8, "structure_from_learned_potential": {"lattice_angstrom": [[11.347, 0.0, 0.0], [0.0, 11.347, 0.0], [0.0, 0.0, 30.71]], "sites_fractional": [["Al", 0.0122, 0.0396, 0.4696], ["Ga", 0.2374, 0.2343, 0.4582], ["Al", 0.0172, 0.5198, 0.4499], ["Ga", 0.2339, 0.7276, 0.4487], ["Al", 0.5325, 0.0189, 0.473], ["Ga", 0.7622, 0.2273, 0.479], ["Al", 0.546, 0.4908, 0.4786], ["Ga", 0.7532, 0.7714, 0.4428], ["As", 0.1345, 0.3761, 0.4114], ["As", 0.3891, 0.1225, 0.4208], ["As", 0.1221, 0.891, 0.4188], ["As", 0.3907, 0.6086, 0.4189], ["As", 0.6459, 0.3724, 0.4234], ["As", 0.8792, 0.1331, 0.4175], ["As", 0.6092, 0.8919, 0.4115], ["As", 0.8761, 0.6329, 0.4075], ["Al", 0.0008, 0.2528, 0.3693], ["Ga", 0.2561, 0.0033, 0.3713], ["Al", 0.0083, 0.7631, 0.3681], ["Ga", 0.2597, 0.5026, 0.3685], ["Al", 0.5069, 0.2568, 0.3737], ["Ga", 0.7549, 0.0085, 0.3695], ["Al", 0.4952, 0.7459, 0.3695], ["Ga", 0.7477, 0.4954, 0.3691], ["As", 0.1246, 0.125, 0.3233], ["As", 0.3754, 0.375, 0.3233], ["As", 0.1246, 0.625, 0.3233], ["As", 0.3754, 0.875, 0.3233], ["As", 0.6246, 0.125, 0.3233], ["As", 0.8754, 0.375, 0.3233], ["As", 0.6246, 0.625, 0.3233], ["As", 0.8754, 0.875, 0.3233], ["Al", 0.0, 0.0, 0.2771], ["Ga", 0.25, 0.25, 0.2771], ["Al", 0.0, 0.5, 0.2771], ["Ga", 0.25, 0.75, 0.2771], ["Al", 0.5, 0.0, 0.2771], ["Ga", 0.75, 0.25, 0.2771], ["Al", 0.5, 0.5, 0.2771], ["Ga", 0.75, 0.75, 0.2771], ["As", 0.1246, 0.375, 0.2309], ["As", 0.3754, 0.125, 0.2309], ["As", 0.1246, 0.875, 0.2309], ["As", 0.3754, 0.625, 0.2309], ["As", 0.6246, 0.375, 0.2309], ["As", 0.8754, 0.125, 0.2309], ["As", 0.6246, 0.875, 0.2309], ["As", 0.8754, 0.625, 0.2309], ["Al", 0.0, 0.25, 0.1847], ["Ga", 0.25, 0.0, 0.1847], ["Al", 0.0, 0.75, 0.1847], ["Ga", 0.25, 0.5, 0.1847], ["Al", 0.5, 0.25, 0.1847], ["Ga", 0.75, 0.0, 0.1847], ["Al", 0.5, 0.75, 0.1847], ["Ga", 0.75, 0.5, 0.1847], ["As", 0.1246, 0.125, 0.1386], ["As", 0.3754, 0.375, 0.1386], ["As", 0.1246, 0.625, 0.1386], ["As", 0.3754, 0.875, 0.1386], ["As", 0.6246, 0.125, 0.1386], ["As", 0.8754, 0.375, 0.1386], ["As", 0.6246, 0.625, 0.1386], ["As", 0.8754, 0.875, 0.1386], ["Al", 0.9975, 0.999, 0.0901], ["Ga", 0.2492, 0.2523, 0.0925], ["Al", 0.992, 0.5084, 0.0929], ["Ga", 0.2494, 0.753, 0.0914], ["Al", 0.4977, 0.0022, 0.0922], ["Ga", 0.753, 0.2467, 0.0939], ["Al", 0.4998, 0.5025, 0.0924], ["Ga", 0.7523, 0.7511, 0.0887], ["As", 0.1196, 0.3817, 0.049], ["As", 0.3745, 0.13, 0.0456], ["As", 0.1179, 0.867, 0.0424], ["As", 0.3904, 0.6397, 0.043], ["As", 0.6252, 0.3712, 0.0518], ["As", 0.874, 0.1289, 0.0446], ["As", 0.6188, 0.8809, 0.0434], ["As", 0.8749, 0.6241, 0.0405], ["Al", 0.9671, 0.2911, 0.0018], ["Ga", 0.255, 0.9935, 0.0035], ["Al", 0.0326, 0.7095, 0.9924], ["Ga", 0.2298, 0.5326, 0.0132], ["Al", 0.5228, 0.2398, 0.0024], ["Ga", 0.7214, 0.0288, 0.0], ["Al", 0.4779, 0.7967, 0.9907], ["Ga", 0.7515, 0.4743, 0.0007], ["Zr", 0.4475, 0.4567, 0.6735], ["Zr", 0.3088, 0.7514, 0.6438], ["Ta", 0.0487, 0.1009, 0.9274], ["O", 0.5711, 0.2834, 0.7304], ["Zr", 0.4201, 0.3218, 0.5591], ["O", 0.5069, 0.3972, 0.614], ["O", 0.3433, 0.3418, 0.6996], ["O", 0.9764, 0.8965, 0.6315], ["O", 0.4774, 0.5504, 0.7309], ["O", 0.8631, 0.3782, 0.9791], ["O", 0.9177, 0.3365, 0.8438], ["O", 0.2306, 0.1336, 0.7417], ["Zr", 0.7075, 0.1315, 0.9076], ["Zr", 0.7345, 0.36, 0.8394], ["Zr", 0.9838, 0.8713, 0.8046], ["Ta", 0.4779, 0.721, 0.7414], ["Zr", 0.0414, 0.1776, 0.7319], ["O", 0.7226, 0.8282, 0.5786], ["O", 0.9071, 0.9968, 0.5072], ["O", 0.5231, 0.756, 0.94], ["Zr", 0.9343, 0.1478, 0.8329], ["O", 0.454, 0.3433, 0.9687], ["Zr", 0.6057, 0.1191, 0.641], ["O", 0.88, 0.6093, 0.7], ["Zr", 0.8605, 0.8486, 0.9164], ["O", 0.9808, 0.9656, 0.9474], ["O", 0.6246, 0.7766, 0.7486], ["O", 0.923, 0.8751, 0.733], ["Zr", 0.916, 0.4402, 0.5448], ["O", 0.3938, 0.1919, 0.7989], ["O", 0.016, 0.3157, 0.5771], ["O", 0.2727, 0.634, 0.8596], ["O", 0.6528, 0.6309, 0.6085], ["O", 0.288, 0.2799, 0.5127], ["Zr", 0.1214, 0.6674, 0.8961], ["Zr", 0.8956, 0.9763, 0.6784], ["O", 0.6397, 0.4741, 0.6812], ["O", 0.4503, 0.7741, 0.5898], ["O", 0.6638, 0.0845, 0.4944], ["O", 0.9975, 0.7315, 0.8532], ["O", 0.5847, 0.0579, 0.7762], ["O", 0.5214, 0.3711, 0.5113], ["O", 0.2923, 0.9792, 0.8014], ["Zr", 0.9623, 0.4713, 0.6773], ["O", 0.7469, 0.582, 0.7737], ["O", 0.0797, 0.2547, 0.7974], ["O", 0.3698, 0.84, 0.7535], ["O", 0.4333, 0.8761, 0.8553], ["O", 0.333, 0.0876, 0.8722], ["Zr", 0.7335, 0.6688, 0.5469], ["O", 0.152, 0.619, 0.9716], ["O", 0.9872, 0.5362, 0.797], ["O", 0.0701, 0.0312, 0.7896], ["O", 0.7193, 0.0808, 0.6922], ["Zr", 0.0939, 0.6893, 0.5357], ["Zr", 0.7035, 0.163, 0.7512], ["O", 0.0218, 0.3434, 0.7142], ["O", 0.7512, 0.9819, 0.942], ["O", 0.0739, 0.0193, 0.7002], ["O", 0.248, 0.0697, 0.5641], ["O", 0.7399, 0.486, 0.5538], ["O", 0.6454, 0.5085, 0.9547], ["O", 0.0625, 0.223, 0.9662], ["O", 0.5646, 0.6233, 0.5098], ["O", 0.1014, 0.6365, 0.4705], ["Zr", 0.6845, 0.4433, 0.6175], ["O", 0.2151, 0.8076, 0.6924], ["O", 0.0753, 0.5015, 0.8801], ["O", 0.8927, 0.1549, 0.9038], ["O", 0.0953, 0.5108, 0.5504], ["O", 0.9284, 0.1579, 0.6649], ["Zr", 0.7629, 0.9719, 0.5375], ["Zr", 0.4085, 0.9916, 0.5765], ["O", 0.8827, 0.134, 0.7628], ["O", 0.8365, 0.7782, 0.7939], ["O", 0.7696, 0.7427, 0.9554], ["Zr", 0.1096, 0.9519, 0.5953], ["O", 0.6271, 0.1533, 0.9738], ["O", 0.4792, 0.1577, 0.583], ["O", 0.2804, 0.913, 0.6174], ["O", 0.571, 0.0582, 0.8805], ["O", 0.7488, 0.1752, 0.8383], ["O", 0.4266, 0.6615, 0.7999], ["Zr", 0.2248, 0.1378, 0.8168], ["O", 0.3594, 0.5094, 0.5559], ["O", 0.7011, 0.2621, 0.6218], ["O", 0.8654, 0.4142, 0.6255], ["O", 0.5608, 0.433, 0.8112], ["O", 0.1116, 0.1486, 0.4873], ["O", 0.9104, 0.6407, 0.5441], ["O", 0.1472, 0.8068, 0.7851], ["Zr", 0.8798, 0.2088, 0.6045], ["O", 0.7496, 0.8342, 0.6744], ["O", 0.3723, 0.9019, 0.975], ["Zr", 0.3059, 0.7879, 0.8218], ["O", 0.4004, 0.3652, 0.8808], ["O", 0.5538, 0.9597, 0.6183], ["Zr", 0.4039, 0.6706, 0.5414], ["O", 0.4692, 0.9492, 0.5176], ["Zr", 0.8456, 0.6313, 0.8294], ["O", 0.7578, 0.7514, 0.8723], ["O", 0.6439, 0.3084, 0.8977], ["Zr", 0.4036, 0.2025, 0.7298], ["O", 0.7509, 0.8035, 0.5], ["Ta", 0.0674, 0.4218, 0.8259], ["Zr", 0.7992, 0.7393, 0.7302], ["O", 0.9111, 0.9677, 0.8526], ["Zr", 0.6185, 0.7957, 0.6326], ["O", 0.2347, 0.4284, 0.8147], ["Zr", 0.3348, 0.9428, 0.9086], ["O", 0.8259, 0.2645, 0.5326], ["O", 0.336, 0.5658, 0.6461], ["O", 0.9982, 0.7425, 0.9386], ["O", 0.2157, 0.6844, 0.588], ["O", 0.7554, 0.3357, 0.7735], ["Zr", 0.2085, 0.4931, 0.6006], ["O", 0.4743, 0.7499, 0.6773], ["O", 0.1003, 0.1368, 0.8689], ["O", 0.0991, 0.5283, 0.6485], ["O", 0.9302, 0.4349, 0.4825], ["O", 0.0746, 0.8599, 0.544], ["O", 0.2563, 0.32, 0.5945], ["Zr", 0.1506, 0.2135, 0.5529], ["Ta", 0.5222, 0.408, 0.9188], ["Zr", 0.6366, 0.4557, 0.7512], ["O", 0.4641, 0.1141, 0.6797], ["O", 0.2122, 0.8384, 0.8841], ["O", 0.2087, 0.0384, 0.9465], ["Zr", 0.4754, 0.0416, 0.8273], ["O", 0.7744, 0.0598, 0.5947], ["O", 0.5045, 0.5579, 0.8898], ["O", 0.2739, 0.7419, 0.5077], ["Zr", 0.3914, 0.4999, 0.8366], ["Zr", 0.1986, 0.9326, 0.7395], ["O", 0.7538, 0.5208, 0.8679], ["O", 0.0248, 0.1011, 0.5818], ["Zr", 0.6545, 0.6618, 0.9165]]}, "structure_after_r2scan": {"lattice_angstrom": [[11.347, 0.0, 0.0], [0.0, 11.347, 0.0], [0.0, 0.0, 30.71]], "sites_fractional": [["Al", 0.0078, 0.0285, 0.4695], ["Ga", 0.2316, 0.2255, 0.459], ["Al", 0.0109, 0.5128, 0.4502], ["Ga", 0.2298, 0.7205, 0.4502], ["Al", 0.5282, 0.0095, 0.4739], ["Ga", 0.7566, 0.2159, 0.4796], ["Al", 0.5362, 0.4784, 0.4784], ["Ga", 0.7487, 0.7649, 0.4435], ["As", 0.1324, 0.3708, 0.4125], ["As", 0.3866, 0.1188, 0.4216], ["As", 0.1223, 0.8849, 0.4194], ["As", 0.3867, 0.6045, 0.419], ["As", 0.644, 0.3658, 0.4239], ["As", 0.8762, 0.1276, 0.4181], ["As", 0.6075, 0.8874, 0.4117], ["As", 0.8727, 0.6286, 0.4078], ["Al", 0.9977, 0.2497, 0.3698], ["Ga", 0.2549, 0.0015, 0.3716], ["Al", 0.0058, 0.7603, 0.3685], ["Ga", 0.2556, 0.4983, 0.3687], ["Al", 0.5044, 0.2536, 0.3739], ["Ga", 0.7529, 0.0055, 0.3696], ["Al", 0.4932, 0.7429, 0.3697], ["Ga", 0.7442, 0.4917, 0.3692], ["As", 0.1246, 0.125, 0.3233], ["As", 0.3754, 0.375, 0.3233], ["As", 0.1246, 0.625, 0.3233], ["As", 0.3754, 0.875, 0.3233], ["As", 0.6246, 0.125, 0.3233], ["As", 0.8754, 0.375, 0.3233], ["As", 0.6246, 0.625, 0.3233], ["As", 0.8754, 0.875, 0.3233], ["Al", 0.0, 0.0, 0.2771], ["Ga", 0.25, 0.25, 0.2771], ["Al", 0.0, 0.5, 0.2771], ["Ga", 0.25, 0.75, 0.2771], ["Al", 0.5, 0.0, 0.2771], ["Ga", 0.75, 0.25, 0.2771], ["Al", 0.5, 0.5, 0.2771], ["Ga", 0.75, 0.75, 0.2771], ["As", 0.1246, 0.375, 0.2309], ["As", 0.3754, 0.125, 0.2309], ["As", 0.1246, 0.875, 0.2309], ["As", 0.3754, 0.625, 0.2309], ["As", 0.6246, 0.375, 0.2309], ["As", 0.8754, 0.125, 0.2309], ["As", 0.6246, 0.875, 0.2309], ["As", 0.8754, 0.625, 0.2309], ["Al", 0.0, 0.25, 0.1847], ["Ga", 0.25, 0.0, 0.1847], ["Al", 0.0, 0.75, 0.1847], ["Ga", 0.25, 0.5, 0.1847], ["Al", 0.5, 0.25, 0.1847], ["Ga", 0.75, 0.0, 0.1847], ["Al", 0.5, 0.75, 0.1847], ["Ga", 0.75, 0.5, 0.1847], ["As", 0.1246, 0.125, 0.1386], ["As", 0.3754, 0.375, 0.1386], ["As", 0.1246, 0.625, 0.1386], ["As", 0.3754, 0.875, 0.1386], ["As", 0.6246, 0.125, 0.1386], ["As", 0.8754, 0.375, 0.1386], ["As", 0.6246, 0.625, 0.1386], ["As", 0.8754, 0.875, 0.1386], ["Al", 0.9968, 0.9982, 0.0901], ["Ga", 0.2496, 0.2515, 0.0928], ["Al", 0.993, 0.5063, 0.0922], ["Ga", 0.2489, 0.7519, 0.0918], ["Al", 0.4976, 0.0007, 0.0919], ["Ga", 0.7534, 0.2457, 0.094], ["Al", 0.5001, 0.5012, 0.0922], ["Ga", 0.7522, 0.7499, 0.0893], ["As", 0.1188, 0.3763, 0.048], ["As", 0.3707, 0.1263, 0.0457], ["As", 0.1144, 0.8622, 0.0429], ["As", 0.3878, 0.6365, 0.0431], ["As", 0.6237, 0.3678, 0.0516], ["As", 0.8713, 0.1255, 0.0442], ["As", 0.6173, 0.8753, 0.0438], ["As", 0.8717, 0.6211, 0.0405], ["Al", 0.965, 0.2858, 0.0011], ["Ga", 0.2499, 0.9889, 0.0039], ["Al", 0.0302, 0.7047, 0.9929], ["Ga", 0.2299, 0.5265, 0.0123], ["Al", 0.5201, 0.2341, 0.0034], ["Ga", 0.7187, 0.0223, 0.0001], ["Al", 0.4741, 0.7912, 0.9918], ["Ga", 0.7491, 0.4708, 1.0], ["Zr", 0.4351, 0.4378, 0.6742], ["Zr", 0.2991, 0.7329, 0.644], ["Ta", 0.0391, 0.0866, 0.9284], ["O", 0.5582, 0.2683, 0.7308], ["Zr", 0.4129, 0.3069, 0.5594], ["O", 0.4992, 0.3805, 0.615], ["O", 0.3301, 0.3232, 0.7001], ["O", 0.9598, 0.8816, 0.6321], ["O", 0.4631, 0.5306, 0.7319], ["O", 0.8626, 0.376, 0.9793], ["O", 0.9066, 0.3213, 0.8435], ["O", 0.2198, 0.1126, 0.7415], ["Zr", 0.6967, 0.118, 0.9075], ["Zr", 0.7223, 0.3455, 0.8394], ["Zr", 0.9711, 0.8554, 0.8049], ["Ta", 0.4643, 0.7016, 0.7416], ["Zr", 0.0306, 0.1591, 0.7322], ["O", 0.7161, 0.8139, 0.5798], ["O", 0.9035, 0.9821, 0.5068], ["O", 0.5111, 0.7515, 0.9399], ["Zr", 0.9243, 0.1326, 0.8334], ["O", 0.4477, 0.3375, 0.9705], ["Zr", 0.594, 0.1051, 0.6396], ["O", 0.8708, 0.5937, 0.7016], ["Zr", 0.8509, 0.835, 0.9171], ["O", 0.9688, 0.9537, 0.9495], ["O", 0.6118, 0.7536, 0.7498], ["O", 0.9096, 0.8588, 0.7342], ["Zr", 0.9097, 0.4258, 0.5441], ["O", 0.3812, 0.1744, 0.7993], ["O", 0.0084, 0.3049, 0.579], ["O", 0.26, 0.6161, 0.8598], ["O", 0.6427, 0.616, 0.6087], ["O", 0.2798, 0.2672, 0.5141], ["Zr", 0.1114, 0.6514, 0.8973], ["Zr", 0.8814, 0.9599, 0.6795], ["O", 0.6286, 0.4608, 0.6823], ["O", 0.44, 0.7584, 0.5908], ["O", 0.6606, 0.0717, 0.4959], ["O", 0.9868, 0.7167, 0.8545], ["O", 0.5725, 0.0444, 0.7764], ["O", 0.5128, 0.3581, 0.5113], ["O", 0.2806, 0.96, 0.8022], ["Zr", 0.9555, 0.4552, 0.6803], ["O", 0.7378, 0.5618, 0.7756], ["O", 0.0695, 0.2364, 0.7984], ["O", 0.3572, 0.8218, 0.7538], ["O", 0.4237, 0.8588, 0.8553], ["O", 0.3226, 0.0686, 0.8725], ["Zr", 0.7264, 0.655, 0.5478], ["O", 0.149, 0.6138, 0.9715], ["O", 0.9793, 0.5219, 0.7973], ["O", 0.0582, 0.0146, 0.7898], ["O", 0.7076, 0.0659, 0.6919], ["Zr", 0.0868, 0.6766, 0.5362], ["Zr", 0.6918, 0.147, 0.7507], ["O", 0.0182, 0.3271, 0.7165], ["O", 0.7417, 0.9699, 0.9422], ["O", 0.062, 0.9999, 0.7003], ["O", 0.237, 0.0545, 0.5654], ["O", 0.736, 0.472, 0.5559], ["O", 0.6379, 0.5002, 0.9547], ["O", 0.0567, 0.2106, 0.9661], ["O", 0.5569, 0.6081, 0.5111], ["O", 0.0948, 0.6306, 0.4704], ["Zr", 0.6764, 0.4293, 0.619], ["O", 0.2046, 0.7894, 0.6924], ["O", 0.0631, 0.4852, 0.8804], ["O", 0.8833, 0.1415, 0.9044], ["O", 0.0891, 0.4966, 0.5487], ["O", 0.9181, 0.1436, 0.6674], ["Zr", 0.7598, 0.9577, 0.5381], ["Zr", 0.3971, 0.9752, 0.5765], ["O", 0.8706, 0.1186, 0.764], ["O", 0.824, 0.7608, 0.795], ["O", 0.7564, 0.7316, 0.9556], ["Zr", 0.0986, 0.9394, 0.5989], ["O", 0.6231, 0.1462, 0.9747], ["O", 0.4694, 0.1416, 0.5834], ["O", 0.2702, 0.8961, 0.6184], ["O", 0.56, 0.0427, 0.8811], ["O", 0.7381, 0.1614, 0.8396], ["O", 0.4126, 0.6438, 0.8002], ["Zr", 0.2133, 0.1182, 0.8175], ["O", 0.3513, 0.4922, 0.5573], ["O", 0.6915, 0.2476, 0.6213], ["O", 0.8548, 0.3948, 0.6303], ["O", 0.5502, 0.4163, 0.8121], ["O", 0.1049, 0.139, 0.4877], ["O", 0.9036, 0.6273, 0.5438], ["O", 0.1346, 0.79, 0.786], ["Zr", 0.8715, 0.1969, 0.6069], ["O", 0.7368, 0.8176, 0.6759], ["O", 0.3685, 0.8972, 0.9773], ["Zr", 0.2945, 0.7713, 0.8226], ["O", 0.3918, 0.3527, 0.8825], ["O", 0.5436, 0.9443, 0.6183], ["Zr", 0.3965, 0.6533, 0.5425], ["O", 0.4601, 0.9394, 0.5175], ["Zr", 0.836, 0.6148, 0.8307], ["O", 0.7474, 0.7373, 0.8727], ["O", 0.6337, 0.2956, 0.8985], ["Zr", 0.3912, 0.1843, 0.7298], ["O", 0.7396, 0.7911, 0.501], ["Ta", 0.0562, 0.4058, 0.8262], ["Zr", 0.7875, 0.7217, 0.7314], ["O", 0.899, 0.9519, 0.8533], ["Zr", 0.6084, 0.7807, 0.6327], ["O", 0.224, 0.4107, 0.8155], ["Zr", 0.3294, 0.9253, 0.91], ["O", 0.8224, 0.2532, 0.5328], ["O", 0.3232, 0.5466, 0.6472], ["O", 0.9878, 0.7301, 0.9395], ["O", 0.2086, 0.6657, 0.5883], ["O", 0.7432, 0.3186, 0.7734], ["Zr", 0.1964, 0.4751, 0.6003], ["O", 0.4639, 0.7313, 0.6777], ["O", 0.0896, 0.1163, 0.8694], ["O", 0.086, 0.5121, 0.6478], ["O", 0.9246, 0.4248, 0.482], ["O", 0.0676, 0.8451, 0.548], ["O", 0.2484, 0.3032, 0.5954], ["Zr", 0.1413, 0.1989, 0.5538], ["Ta", 0.5145, 0.3977, 0.9199], ["Zr", 0.6253, 0.4393, 0.7513], ["O", 0.4546, 0.0995, 0.6795], ["O", 0.2063, 0.8192, 0.8859], ["O", 0.1999, 0.0229, 0.9465], ["Zr", 0.4641, 0.0246, 0.8277], ["O", 0.7671, 0.0478, 0.5952], ["O", 0.4929, 0.5471, 0.8906], ["O", 0.2677, 0.7285, 0.5093], ["Zr", 0.3796, 0.4831, 0.8374], ["Zr", 0.187, 0.9137, 0.7398], ["O", 0.7428, 0.5051, 0.8684], ["O", 0.0161, 0.0893, 0.5841], ["Zr", 0.6407, 0.653, 0.9162]]}, "definitions": "The barrier for holes is the channel's valence edge less the insulator's, and that for electrons is the insulator's conduction edge less the channel's. By our own rule, the glass's valence edge passes over one filled level for every 20 anions, which in oxides usually puts it 0.2 to 0.7 eV under the highest, and with nitrogen can put it further. Its conduction edge passes over up to as many empty levels that are spread over fewer than ten atoms.", "run_times": ["r²SCAN and HSE06 on the channel's crystal in our DFT code (8 atoms): 41 s on 16 vCPUs (AMD EPYC).", "melt, quench and vibrations of the glass with PET-MAD, 6 runs (107 atoms): 2,308 to 2,404 s each on 4 vCPUs (AMD EPYC).", "r²SCAN relaxation of the glass in our DFT code, 6 runs (107 atoms): 113 to 614 s each on 16 vCPUs (AMD EPYC, Intel Xeon).", "levels of the glass in our DFT code, once with HSE06 and twice with dielectric-dependent PBE0, 6 runs (107 atoms): 336 to 632 s each on 16 vCPUs (AMD EPYC, Intel Xeon).", "melt and quench of the insulator on the channel with PET-MAD, 10 runs (225 atoms): 626 to 1,430 s each on 16 vCPUs (AMD EPYC, Intel Xeon).", "r²SCAN relaxation of the stack in our DFT code, 10 runs (225 atoms): 174 to 459 s each on 16 vCPUs (AMD EPYC, Intel Xeon)."]}